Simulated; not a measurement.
{"material": "ZrO2 with Mg on 6.25% of the cation sites and W on 6.25% of the cation sites, stress-free", "series": ["Fluorite oxides with 2 Mg on cation sites and 2 W on cation sites, in a cell of 32 formula units, stress-free: the host changes", "ZrO2 with n Mg on cation sites and n W on cation sites, in a cell of 32 formula units, stress-free: the number n changes", "ZrO2 with 2 X on cation sites and 2 W on cation sites, in a cell of 32 formula units, stress-free: the element X changes"], "method": "Plane-wave PAW DFT in our DFT code, with static nuclei, in a neutral periodic cell of 32 formula units, Zr28Mg2W2O64. Structures were searched with the learned potential PET-MAD, which also proposed the steps, and relaxed on r²SCAN+rVV10's forces at the k-point (¼, ¼, ¼). Values in r²SCAN, PBEsol and LDA are each relaxed again in that functional, on its own lattice, and HSE06's are single points on the r²SCAN+rVV10 structures. Energies, gaps and charges are taken on four k-points that include Γ, after a search for lower electronic states, which also tries spin in the main method, and in the others if the gap is narrow. A gap is between the last filled and the first empty level there, a defect's included. The smooth cutoff is centred at 570 eV, or 510 eV in HSE06. The cell's edges are free and its angles held, but for the monoclinic phase's own. The polar phase's long axis is a, its polar and spacer layers alternate along b, and its polar axis is c. Space groups are those of the pure oxides. Each phase was tested for a plateau by relaxing its atoms further, towards 0.001 eV/Å, and then its cell if they moved, and any fall of over 0.5 meV per formula unit was kept. The cations are in one fixed quasi-random arrangement. Coordinations are Hoppe's effective ones, with their weighted bond lengths. The search for the tetragonal phase leans against forms in which Hf and Zr lose their eighth bond, and of two searches for a sevenfold phase, one that keeps it whole is preferred to one that half collapses. Two cells' levels are lined up by the mean electrostatic potential at their O atoms. There is no vibrational, surface or interface energy.", "known_errors": ["The checks against measurements give mean differences, for r²SCAN+rVV10 unless another method is named. Our marks were set beforehand. A value's is in brackets, and changes between compositions or stresses have to be within 50% of their size, with 80% going the right way.", "The polar phase's lattice constants, against measured ones of HfO2 with Ce, Y or Zr and of ZrO2: 0.6% off on 16 values (mark 1%). This met our marks.", "The HSE06 gap, against a film of Hf0.5Zr0.5O2: 6% too high on 1 value (mark 10%). This met our marks.", "The tetragonal phase's energy over the monoclinic's at 0 K, against the heats of that change in hot HfO2 and ZrO2: 28% too high on 2 values (mark 30%); the change is 98% off. This missed our marks.", "Whether the dopants with which one lab found a high remanent polarisation (Y, La, Sr, Ba, Nd, Sm and Er) favour polar over monoclinic HfO2, at 6.25%, more than those with a low one (Al, Ga, In, Mg, Co and Ni): 42 of 42 pairs go the right way. This met our marks. The order within either group wasn't tested.", "Which way HfO2's phases move with more Y, Sr, Ba, Mg or Ce, against experiment: 5 of 6 go the right way. This met our marks. The wrong one is Mg's.", "Other dopants weren't checked, nor the effects of vacancies or strain.", "VASP's r²SCAN+rVV10 differs by 6% on 23 energies (of 36 meV per formula unit on average).", "In undoped crystals, on 33 energies (of 47 meV per formula unit on average), the differences from the RPA are 6% for r²SCAN+rVV10, 33% for r²SCAN, 13% for PBEsol, 35% for LDA and 50% for HSE06.", "A doped cell's stress-free phases are searched twice, the second time harder. So a lower form may remain.", "Another quasi-random arrangement of the dopants changed 84 energies between phases by 24% on average, and 28 meV per formula unit at most."], "doubts": ["Some of these results are doubtful; see the notes after them."], "energy_over_the_polar_phase_meV_per_formula_unit": {"monoclinic (P2₁/c)": {"r²SCAN+rVV10": -28.6, "r²SCAN": -43.5, "PBEsol": -46.2, "LDA": -34.0, "HSE06": -54.8, "methods_agree_on_the_sign": "yes"}, "antipolar orthorhombic (Pbca)": {"r²SCAN+rVV10": -7.7, "r²SCAN": -2.7, "PBEsol": -6.0, "LDA": -8.4, "HSE06": 0.5, "methods_agree_on_the_sign": "too close to tell"}, "tetragonal (P4₂/nmc)": {"r²SCAN+rVV10": 8.4, "r²SCAN": 4.9, "PBEsol": 10.8, "LDA": 9.7, "HSE06": 3.2, "methods_agree_on_the_sign": "yes"}}, "lowest_of_these": {"r²SCAN+rVV10": "monoclinic", "r²SCAN": "monoclinic", "PBEsol": "monoclinic", "LDA": "monoclinic", "HSE06": "monoclinic"}, "r²SCAN+rVV10_over_the_polar_phase_in_two_other_quasi_random_arrangements_searched_once_meV_per_formula_unit": [{"monoclinic": -40.4, "antipolar": -10.1, "tetragonal": -15.5}, {"monoclinic": -25.0, "antipolar": -11.7, "tetragonal": 12.0}], "changes": {"from": "ZrO2, stress-free", "the monoclinic (P2₁/c) phase's energy over the polar phase's, in meV per formula unit": {"r²SCAN+rVV10": 5.6, "r²SCAN": 6.9, "PBEsol": 6.5, "LDA": 5.5, "HSE06": 7.9, "methods_agree_on_the_sign": "yes"}, "the antipolar orthorhombic (Pbca) phase's energy over the polar phase's, in meV per formula unit": {"r²SCAN+rVV10": 6.1, "r²SCAN": 7.3, "PBEsol": 5.2, "LDA": 4.8, "HSE06": 7.9, "methods_agree_on_the_sign": "yes"}, "the tetragonal (P4₂/nmc) phase's energy over the polar phase's, in meV per formula unit": {"r²SCAN+rVV10": -18.4, "r²SCAN": -25.5, "PBEsol": -15.2, "LDA": -0.4, "HSE06": -28.5, "methods_agree_on_the_sign": "too close to tell"}, "the polar phase's gap, in eV": {"r²SCAN+rVV10": -1.42, "r²SCAN": -1.39, "PBEsol": -1.26, "LDA": -1.32, "HSE06": -1.49, "methods_agree_on_the_sign": "yes"}, "the polar phase's last filled and first empty levels, in eV": {"HSE06": [0.13, -1.36]}}, "phases": {"polar orthorhombic (Pca2₁)": {"search": "PET-MAD relaxed 51 starts, of which 51 kept this phase, and r²SCAN+rVV10 refined 2.", "r²SCAN+rVV10": {"a_b_c_A": [5.26, 5.035, 5.068], "volume_per_cation_site_A3": 33.56, "by_element": {"Mg": {"coordination": 6.1, "bond_A": 2.142, "bader_charge_e": 1.77}, "Zr": {"coordination": 6.6, "bond_A": 2.139, "bader_charge_e": 2.69}, "W": {"coordination": 6.3, "bond_A": 1.966, "bader_charge_e": 3.14}, "O": {"coordination": 3.3, "bond_A": 2.12, "bader_charge_e": -1.33}}, "mean_anion_shifts_from_fluorite_A": {"tetragonal_along_a": 0.363, "polar_along_c": 0.274, "antipolar_along_c": 0.278}, "rms_shift_from_the_pure_phase_A": 0.1}, "r²SCAN": {"a_b_c_A": [5.28, 5.047, 5.083]}, "PBEsol": {"a_b_c_A": [5.247, 5.028, 5.058]}, "LDA": {"a_b_c_A": [5.199, 4.992, 5.017]}, "gap_eV": {"r²SCAN+rVV10": 2.98, "r²SCAN": 3.01, "PBEsol": 2.61, "LDA": 2.58, "HSE06": 4.03}}, "monoclinic (P2₁/c)": {"search": "PET-MAD relaxed 51 starts, of which 51 kept this phase, and r²SCAN+rVV10 refined 2.", "r²SCAN+rVV10": {"a_b_c_A": [5.274, 5.109, 5.203], "angles_deg": [90.0, 90.0, 99.0], "volume_per_cation_site_A3": 34.62, "by_element": {"Mg": {"coordination": 5.6, "bond_A": 2.117, "bader_charge_e": 1.77}, "Zr": {"coordination": 6.6, "bond_A": 2.136, "bader_charge_e": 2.68}, "W": {"coordination": 6.4, "bond_A": 1.971, "bader_charge_e": 3.14}, "O": {"coordination": 3.3, "bond_A": 2.121, "bader_charge_e": -1.33}}}, "r²SCAN": {"a_b_c_A": [5.317, 5.134, 5.195], "angles_deg": [90.0, 90.0, 99.3]}, "PBEsol": {"a_b_c_A": [5.279, 5.11, 5.186], "angles_deg": [90.0, 90.0, 99.5]}, "LDA": {"a_b_c_A": [5.22, 5.066, 5.156], "angles_deg": [90.0, 90.0, 99.4]}, "gap_eV": {"r²SCAN+rVV10": 2.91, "r²SCAN": 2.91, "PBEsol": 2.53, "LDA": 2.53, "HSE06": 3.94}, "last_filled_and_first_empty_levels'_shifts_from_the_polar_phase_eV": {"HSE06": [-0.01, -0.1]}}, "antipolar orthorhombic (Pbca)": {"search": "PET-MAD relaxed 51 starts, of which 51 kept this phase, and r²SCAN+rVV10 refined 2.", "r²SCAN+rVV10": {"a_b_c_A": [5.236, 5.01, 5.068], "volume_per_cation_site_A3": 33.23, "by_element": {"Mg": {"coordination": 6.5, "bond_A": 2.173, "bader_charge_e": 1.78}, "Zr": {"coordination": 6.7, "bond_A": 2.143, "bader_charge_e": 2.69}, "W": {"coordination": 6.6, "bond_A": 1.98, "bader_charge_e": 3.15}, "O": {"coordination": 3.3, "bond_A": 2.125, "bader_charge_e": -1.33}}}, "r²SCAN": {"a_b_c_A": [5.246, 5.023, 5.083]}, "PBEsol": {"a_b_c_A": [5.226, 5.002, 5.059]}, "LDA": {"a_b_c_A": [5.188, 4.965, 5.016]}, "gap_eV": {"r²SCAN+rVV10": 3.0, "r²SCAN": 3.01, "PBEsol": 2.63, "LDA": 2.61, "HSE06": 4.05}, "last_filled_and_first_empty_levels'_shifts_from_the_polar_phase_eV": {"HSE06": [-0.11, -0.1]}}, "tetragonal (P4₂/nmc)": {"search": "PET-MAD relaxed 75 starts, of which 75 kept this phase, and r²SCAN+rVV10 refined 5.", "r²SCAN+rVV10": {"a_b_c_A": [5.248, 5.079, 5.071], "volume_per_cation_site_A3": 33.79, "by_element": {"Mg": {"coordination": 5.4, "bond_A": 2.114, "bader_charge_e": 1.77}, "Zr": {"coordination": 6.4, "bond_A": 2.138, "bader_charge_e": 2.69}, "W": {"coordination": 5.2, "bond_A": 1.883, "bader_charge_e": 3.14}, "O": {"coordination": 3.0, "bond_A": 2.105, "bader_charge_e": -1.33}}, "rms_shift_from_the_pure_phase_A": 0.23, "share_of_Hf_and_Zr_with_eight_bonds_of_those_that_vacancies_allow": 0.68}, "r²SCAN": {"a_b_c_A": [5.28, 5.089, 5.083]}, "PBEsol": {"a_b_c_A": [5.23, 5.071, 5.062]}, "LDA": {"a_b_c_A": [5.16, 5.033, 5.024]}, "gap_eV": {"r²SCAN+rVV10": 3.33, "r²SCAN": 3.37, "PBEsol": 2.96, "LDA": 2.86, "HSE06": 4.38}, "last_filled_and_first_empty_levels'_shifts_from_the_polar_phase_eV": {"HSE06": [-0.14, 0.2]}}, "non-polar orthorhombic (Pbcn)": {"search": "PET-MAD relaxed 51 starts, of which 50 kept this phase, and r²SCAN+rVV10 refined 2.", "not_found": "In r²SCAN+rVV10 it relaxed to a structure nearer to the tetragonal phase. It ended 0.21 Å rms from the pure tetragonal phase, with 0 atoms over 0.7 Å from its sites, and 9% of the way to the polar phase. That end lies at +15.5 meV per formula unit from the polar phase."}}, "r²SCAN+rVV10_structure_of_the_polar_phase": {"cell_A": [[10.52, 0.0, 0.0], [0.0, 10.07, 0.0], [0.0, 0.0, 10.136]], "fractional_positions": {"Mg": "0.0175 0.0056 0.0071; 0.5270 0.4969 0.5082", "Zr": "0.0178 0.0104 0.4972; 0.9834 0.2380 0.2462; 0.9871 0.2364 0.7504; 0.0122 0.5093 0.0008; 0.0107 0.5082 0.5005; 0.9835 0.7483 0.2531; 0.9808 0.7470 0.7555; 0.2330 0.0113 0.2433; 0.2314 0.0086 0.7520; 0.2609 0.2375 0.9930; 0.2701 0.2432 0.4974; 0.2323 0.5045 0.7506; 0.2672 0.7482 0.9932; 0.2619 0.7423 0.5011; 0.5127 0.0088 0.0035; 0.5134 0.0069 0.4946; 0.4889 0.2476 0.2594; 0.4859 0.2402 0.7487; 0.5149 0.5072 0.9973; 0.4868 0.7383 0.2505; 0.7367 0.0118 0.2468; 0.7400 0.0098 0.7571; 0.7669 0.2413 0.0012; 0.7656 0.2424 0.5012; 0.7311 0.5109 0.2520; 0.7332 0.5057 0.7483; 0.7707 0.7487 0.0008; 0.7610 0.7401 0.4989", "W": "0.2312 0.5125 0.2491; 0.4843 0.7325 0.7410", "O": "0.1349 0.1538 0.1269; 0.1193 0.1459 0.3740; 0.1349 0.1420 0.6228; 0.1225 0.1475 0.8714; 0.0713 0.4214 0.1911; 0.1886 0.4164 0.4147; 0.0686 0.4064 0.6757; 0.1839 0.4134 0.9320; 0.1471 0.6394 0.1329; 0.1119 0.6409 0.3738; 0.1374 0.6391 0.6254; 0.1134 0.6442 0.8790; 0.0711 0.9084 0.1840; 0.1859 0.9083 0.4268; 0.0732 0.9032 0.6716; 0.1840 0.9085 0.9254; 0.3834 0.1225 0.1269; 0.3676 0.1023 0.3748; 0.3841 0.1005 0.6252; 0.3675 0.1016 0.8766; 0.3094 0.3635 0.1883; 0.4327 0.3381 0.4324; 0.3161 0.3390 0.6797; 0.4294 0.3416 0.9294; 0.3793 0.6003 0.1252; 0.3445 0.6091 0.3614; 0.3966 0.6116 0.6234; 0.3691 0.6109 0.8661; 0.3259 0.8496 0.1641; 0.4319 0.8356 0.4301; 0.3234 0.8287 0.6890; 0.4402 0.8351 0.9136; 0.6340 0.1454 0.1263; 0.6167 0.1423 0.3755; 0.6341 0.1317 0.6268; 0.6127 0.1449 0.8780; 0.5649 0.4097 0.1752; 0.6858 0.4032 0.4234; 0.5716 0.4041 0.6857; 0.6843 0.4157 0.9322; 0.6318 0.6452 0.1204; 0.6138 0.6435 0.3750; 0.6279 0.6503 0.6318; 0.6047 0.6517 0.8663; 0.5656 0.9108 0.1832; 0.6820 0.9104 0.4331; 0.5579 0.8882 0.6862; 0.6814 0.9149 0.9358; 0.8823 0.1062 0.1235; 0.8678 0.1072 0.3740; 0.8873 0.1024 0.6250; 0.8612 0.1156 0.8708; 0.8225 0.3464 0.1773; 0.9379 0.3376 0.4314; 0.8190 0.3401 0.6783; 0.9366 0.3428 0.9304; 0.8888 0.6120 0.1263; 0.8635 0.6050 0.3768; 0.8819 0.6066 0.6264; 0.8617 0.6061 0.8772; 0.8144 0.8397 0.1836; 0.9316 0.8400 0.4319; 0.8124 0.8410 0.6804; 0.9289 0.8454 0.9252"}}, "notes_on_the_results": {"doubts": ["The cell that is listed as tetragonal is so only on average. It has distorted with the cell's own period, and only 68% of the Hf and Zr that could have eight bonds keep them. An undistorted tetragonal phase would lie higher."]}, "run_times": ["one phase's search with PET-MAD, and its r²SCAN+rVV10 relaxations in our DFT code, 20 runs (96 atoms): 114 to 679 s each on 8 vCPUs (AMD EPYC, AMD EPYC 9755, Intel Xeon, Intel Xeon 6975P-C).", "tighter r²SCAN+rVV10 relaxations of the phases in our DFT code, 12 runs (96 atoms): 48 to 86 s each on 8 vCPUs (AMD EPYC 9755).", "r²SCAN+rVV10 single points in our DFT code, with a search for lower electronic states and Bader charges (96 atoms): 1,382 s on 8 vCPUs (AMD EPYC 9755).", "the phases, bands and saddle relaxed again in r²SCAN, in our DFT code, with steps from PET-MAD (96 atoms): 1,767 s on 8 vCPUs (AMD EPYC 9755).", "tighter r²SCAN relaxations of the phases in our DFT code (96 atoms): 194 s on 8 vCPUs (AMD EPYC 9755).", "r²SCAN single points in our DFT code, with a search for lower electronic states (96 atoms): 791 s on 8 vCPUs (AMD EPYC 9755).", "the phases, bands and saddle relaxed again in PBEsol, in our DFT code, with steps from PET-MAD (96 atoms): 1,013 s on 8 vCPUs (AMD EPYC 9755).", "tighter PBEsol relaxations of the phases in our DFT code (96 atoms): 144 s on 8 vCPUs (AMD EPYC 9755).", "PBEsol single points in our DFT code, with a search for lower electronic states (96 atoms): 151 s on 8 vCPUs (AMD EPYC 9755).", "the phases, bands and saddle relaxed again in LDA, in our DFT code, with steps from PET-MAD (96 atoms): 3,000 s on 8 vCPUs (AMD EPYC 9755).", "tighter LDA relaxations of the phases in our DFT code (96 atoms): 160 s on 8 vCPUs (AMD EPYC 9755).", "LDA single points in our DFT code, with a search for lower electronic states (96 atoms): 145 s on 8 vCPUs (AMD EPYC 9755).", "HSE06 single points in our DFT code, with a search for lower electronic states, 2 runs (96 atoms): 55 to 90 s each on one H100.", "r²SCAN+rVV10 single points in our DFT code, with a search for lower electronic states, 3 runs (96 atoms): 176 to 235 s each on 8 vCPUs (AMD EPYC 9755)."]}